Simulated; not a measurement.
{"formula": "TaNiRuIr", "space_group": "Pmmm", "property": "electric field gradients and quadrupole couplings", "method": {"name": "r²SCAN", "program": "our DFT code", "known_error": "These runs use's own PAW data, which differ from the ground state's."}, "notes": ["The gradients are for atoms at rest. Vzz is the tensor's principal value of largest size. A coupling is the size of eQVzz/h, for the isotope's tabulated quadrupole moment Q (Stone, IAEA, INDC(NDS)-0833, 2021).", "Spin–orbit coupling is left out, which can move the gradients at and beside Ta and Ir. In our tests it moved some heavy elements' by next to nothing, and Bi's in Bi₂Se₃ by over half."], "caution": "Some of these results are doubtful; see the notes after them.", "values": {"sites": {"Ta": {"Vzz_1e21_V_per_m2": -5.25, "asymmetry": 0.87, "isotope": "181Ta", "quadrupole_coupling_size_MHz": 403, "highest_NQR_line_MHz": 79.3}, "Ni": {"Vzz_1e21_V_per_m2": -1.16, "asymmetry": 0.14, "isotope": "61Ni", "quadrupole_coupling_size_MHz": 4.55, "highest_NQR_line_MHz": 2.28}, "Ru": {"Vzz_1e21_V_per_m2": 5.76, "asymmetry": 0.32, "isotope": "101Ru", "quadrupole_coupling_size_MHz": 64.1, "highest_NQR_line_MHz": 18.8}, "Ir": {"Vzz_1e21_V_per_m2": 12.9, "asymmetry": 0.41, "Vzz_axis": "along a", "isotope": "191Ir", "quadrupole_coupling_size_MHz": 254, "highest_NQR_line_MHz": 130}}}, "structure": {"cell": {"a": 3.69, "b": 3.831, "c": 3.916}, "sites": [["Ta", "1a", 0, 0, 0], ["Ni", "1g", 0, 0.5, 0.5], ["Ru", "1f", 0.5, 0.5, 0], ["Ir", "1d", 0.5, 0, 0.5]], "relaxed_in": "r²SCAN", "starting_structure": "a calculated one from the Alexandria database"}, "ground_state": {"method": "r²SCAN", "program": "our DFT code", "energy_above_hull_meV_per_atom": 7, "magnetic_order": "none"}, "notes_on_the_results": {"notes": ["By Löwdin's projections in our DFT code, Ir's d orbitals hold 7.93 electrons, and dxy + dx²−y² − (dxz + dyz)/2 − dz² is −0.04, with z along the axis of Vzz. These counts move charge from anions to cations, so they compare only between sites with like neighbours, and to about 0.03 electron. A positive imbalance makes Vzz more positive, but uneven p orbitals, which aren't counted, often outweigh it.", "The gradient at Ir is less sure than the known error says.", "The gradient at Ni is less sure than the known error says. In our repeats of gradients over 0.3 × 10²¹ V/m² that passed our other checks, our DFT code's and VASP's sizes differed by over a quarter at 17 of 48 sites of Ni, against 4% of the sites of most other elements.", "At Ta, Ni and Ru, a coarser mesh of k-points may change the gradient by up to a quarter, or by 0.04 × 10²¹ V/m² where it is small.", "Where the asymmetry is near 1, Vzz's sign and axis say little."]}, "run_times": {"this_property": ["Our DFT code, r²SCAN single point with electric field gradients (4 atoms, 17,640 k-points): 2.7 min on 4 vCPUs (Intel Xeon).", "Our DFT code, r²SCAN single point with electric field gradients on a coarser k-mesh as a check (4 atoms, 7,072 k-points): 2.4 min on 4 vCPUs (Intel Xeon).", "Our DFT code, r²SCAN single point (4 atoms, 3,744 k-points): 38 s on 4 vCPUs (AMD EPYC).", "Together these used 23 vCPU-minutes."]}}